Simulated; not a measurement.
{"formula": "MoAl4", "space_group": "Cm", "property": "surface energy and work function", "of": {"face": "(0 0 1)", "terminations": ["Mo, with 2 Al at 0.94 Å beneath it as cut", "2 Al, with Al at 0.40 Å beneath it as cut"]}, "method": {"name": "r²SCAN on a slab", "program": "dft", "known_error": "In our r²SCAN tests, work functions were 0.2 eV too low on average and up to 0.7 (37 faces of 16 crystals), and five elements' mean surface energies within 21% of measurement; compounds' are untested."}, "notes": ["The surface stress is rough: in our test on one face of a metal, it went from 0.8 to 1.9 N/m with the mesh and the thickness.", "The cut breaks 34.5 Al–Al (2.80 to 3.15 Å), 15.1 Mo–Al (2.62 to 2.82 Å) and 4.3 Mo–Mo (3.34 Å) bonds per nm², for the two new faces together.", "The slab's two sides differ, so its energy and stress are their means, and any pair of numbers is in the order of the terminations.", "The slab is bare and stoichiometric. A learned potential (PET-OMat) chose its cut and starting positions, from which r²SCAN relaxed it, with its middle held. A reconstruction may have been missed, and no other thickness was tried."], "structure": {"cell": {"a": 5.239, "b": 17.703, "c": 5.194, "beta": 99.67}, "sites": [["Mo", "2a", 0, 0, 0], ["Mo", "4b", 0.1579, 0.3629, 0.6616], ["Al", "2a", 0.4883, 0, 0.8419], ["Al", "2a", 0.8433, 0, 0.4811], ["Al", "4b", 0.171, 0.1176, 0.7743], ["Al", "4b", 0.2924, 0.2336, 0.4127], ["Al", "4b", 0.3147, 0.3755, 0.1841], ["Al", "4b", 0.3353, 0.0768, 0.302], ["Al", "4b", 0.4655, 0.2492, 0.9204]], "relaxed_in": "r²SCAN", "starting_structure": "a calculated one from the Materials Project", "slab": {"atoms": 45, "thickness_A": 15.4, "surface_cell": {"a": 5.24, "b": 9.23, "gamma": 73.5}}}, "values": {"mean_surface_energy_J_per_m2": 1.71, "work_function_eV": [3.69, 4.18], "mean_tensile_surface_stress_averaged_over_directions_N_per_m": 1.0, "outer_atoms_move_out_from_slab_middle_A": [{"Mo": -0.1}, {"Al": -0.11}]}, "ground_state": {"method": "r²SCAN", "program": "dft", "energy_above_hull_meV_per_atom": 44, "magnetic_order": "none"}, "notes_on_the_results": {"notes": ["Another cut of this face gives 1.77 J/m², as the mean of its two sides."]}, "run_times": {"this_property": ["The learned potential PET-OMat, screening and relaxations of candidate slabs, 3 runs (at most 112 atoms): from 72 s (1 face) to 4.0 min (15 faces) on 16 vCPUs (Intel Xeon), summing to 6.8 min.", "r²SCAN relaxation in a fixed cell, 4 runs (cell with vacuum): from 3.1 min (45 atoms, 28 k-points, 5 steps) to 7.2 min (45 atoms, 28 k-points, 6 steps) on 16 vCPUs, summing to 21 min.", "r²SCAN single point, 7 runs: from 41 s (15 atoms, 990 k-points) to 91 s (45 atoms, 66 k-points, cell with vacuum) on 16 vCPUs, summing to 7.2 min.", "Together these used 9.3 vCPU-hours.", "These runs were for 4 cuts of its faces together."]}}